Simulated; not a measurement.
{"formula": "Li2TlPuO6", "space_group": "R3", "property": "magnetic ground state among collinear orders", "method": {"name": "r²SCAN", "program": "dft", "known_error": "On compounds of Ce, Yb and the actinides in our tests, it told rightly whether a magnet has a net moment or is an antiferromagnet in 29 of 41, and gave moments to 30 of 43 that have no magnetic order."}, "notes": ["The moments are spins alone, and a site's is that within a sphere whose radius is about 0.4 of its atom's shortest bond.", "A label such as O1 counts that element's sites, in the structure's order.", "The values with spin–orbit coupling rest on a further run, with no atom moved and the spins started along c. All the others leave it out. A small change in an actinide's spin doesn't show that the coupling matters little.", "A partly filled 5f shell has several states in r²SCAN, and a calculation can end in one that is up to 0.1 eV per atom above the lowest, with another gap and another ranking of the magnetic orders.", "The moments on plutonium are the spins alone, without the orbital moment, which opposes the spin and is usually as large or larger. The real moments on plutonium, and their order, may be quite different, or they may vanish.", "r²SCAN puts the filled 5f levels of plutonium too high and the empty ones too low, so the real gap may be much wider than r²SCAN's, as it was by 1.5 to 2 eV in our tests of three dioxides."], "caution": "Some of these results are doubtful; see the notes after them.", "values": {"magnetic_order": "antiferromagnetic", "kind_of_order_is_decided_in_this_method": true, "net_moment_μB_per_formula_unit": 0.0, "site_moments_μB": {"Pu": [1.19, -1.19], "O1": [0.06, -0.06], "O2": [0.06, -0.06]}, "with_spin_orbit": {"sizes_of_spin_moments_μB": {"Pu": 1.09}}, "without_it_on_the_same_k_points": {"sizes_of_spin_moments_μB": {"Pu": 1.19}}, "list_of_orders": [{"order": "the ground state's order (spins opposed in none of the Pu–Pu pairs at 5.33 Å and all at 5.76 Å)", "energy_meV_per_magnetic_atom": -0.7}, {"order": "spins opposed in 2/3 of the Pu–Pu pairs at 5.33 Å and 2/3 at 5.76 Å", "energy_meV_per_magnetic_atom": -0.4}, {"order": "spins opposed in 2/3 of the Pu–Pu pairs at 5.33 Å and 1/3 at 5.76 Å", "energy_meV_per_magnetic_atom": 0.0}, {"order": "parallel spins", "energy_meV_per_magnetic_atom": 0}]}, "structure": {"cell": {"a": 5.333, "c": 14.588}, "sites": [["Li", "3a", 0, 0, 0], ["Li", "3a", 0, 0, 0.4811], ["Tl", "3a", 0, 0, 0.2088], ["Pu", "3a", 0, 0, 0.702], ["O", "9b", 0.0072, 0.7052, 0.6191], ["O", "9b", 0.0073, 0.3577, 0.4418]], "relaxed_in": "r²SCAN", "starting_structure": "a calculated one from the Alexandria database"}, "ground_state": {"method": "r²SCAN", "program": "dft", "energy_above_hull_meV_per_atom": 65}, "notes_on_the_results": {"notes": ["By their coarse meshes of k-points, the list's energies can be several meV off.", "The lowest orders that were compared lie within 1 meV per magnetic atom of each other, so in this method the crystal would order only below about 10 K, if at all, unless other pairs of spins couple more strongly.", "Spins are parallel out to 5.33 Å, and opposed in all of the Pu–Pu pairs at 5.76 Å and in all at 7.85 Å. The spins form alternating (001) layers, 4.9 Å apart.", "This is the lowest state found from five collinear starts. The list's distances and energies, per Pu, are from rougher runs with fewer k-points, on the structure relaxed from parallel spins. With the full k-points, and relaxed only where that promised a gain, this state lies 0.7 meV per Pu below parallel spins. Relaxing this order promised next to no gain, so its structure is the one to which the parallel start relaxed. The list leaves out the state without moments, which lies at +700."]}}